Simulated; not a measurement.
{"formula": "AuSn4", "space_group": "Ccce", "property": "relaxed structure and ground state", "method": {"name": "r²SCAN0", "program": "dft", "in_general": "The crystal is relaxed with density functional theory in a plane-wave PAW code, using r²SCAN0, a hybrid of r²SCAN with a quarter of exact exchange, with spin. DFT starts from a learned potential's guess (PET-MAD or PET-OMat) where that lies near the starting structure, and from the starting structure too where the guess goes far. A few collinear magnetic orders are tried wherever a moment survives, and the relaxation keeps the starting symmetry unless such an order lowers it. All this is at 0 K, for perfectly ordered crystals, without zero-point energy, spin–orbit coupling, a Hubbard U or long-range dispersion forces. Here r²SCAN relaxes each crystal first and searches its magnetic orders. r²SCAN0 then relaxes it again on a coarser k-mesh, and its energy is corrected to the usual mesh by the change that r²SCAN shows between the two. In HSE06, where we tested it, that leaves an error of about 2 meV per atom in an insulator, and up to 20 in a metal. Where both functionals give a crystal no moments and a gap of over 0.15 eV, and r²SCAN shows that the coarser mesh displaces its structure, that is corrected in the same way."}, "notes": ["r²SCAN0 began from r²SCAN's result, and ran on a coarser k-mesh. Its energy is corrected to the usual mesh by the change that r²SCAN shows between the two, which in a metal leaves it uncertain by 5 to 20 meV per atom."], "values": {"volume_Å3_per_atom": 24.96, "density_g_per_cm3": 8.94, "formation_energy_eV_per_atom": 0.091, "band_gap_eV": 0.0, "magnetic_order": "none"}, "structure": {"origin_choice": 2, "cell": {"a": 6.503, "b": 11.79, "c": 6.51}, "sites": [["Au", "4a", 0, 0.25, 0.25], ["Sn", "16i", 0.1655, 0.1202, 0.585]], "relaxed_in": "r²SCAN0", "starting_structure": "a calculated one from the Materials Project", "before_relaxation": {"space_group": "Ccce", "origin_choice": 2, "cell": {"a": 6.494, "b": 11.966, "c": 6.567}, "sites": [["Au", "4a", 0, 0.25, 0.25], ["Sn", "16i", 0.1645, 0.119, 0.5827]]}}, "measured": ["Measured at an unlisted temperature, in space group Aea2: a = 6.512 Å, b = 6.516 Å and c = 11.707 Å (Journal of the Less Common Metals, 1984; COD 1510307). The relaxed volume is 0.5% larger. The relaxed crystal is more symmetric than the measured one: its cell's shape differs by strains of up to 0.6%, and its atoms are displaced by up to 0.09 Å."], "notes_on_the_results": {"notes": ["Relaxed AuSn₄: space group Ccce, 10 atoms in the primitive cell, 24.96 Å³ per atom, 8.94 g/cm³", "Neighbours: Au has 8 Sn at 2.87 Å [square antiprism]. Sn has 2 Au at 2.87 Å and 7 Sn (2 at 3.04, 2 at 3.43 and 3 at 3.44 Å).", "Formation energy: 0.091 eV per atom, from fcc Au (space group Fm-3m) and grey Sn (space group Fd-3m).", "Magnetism: no moments.", "r²SCAN had relaxed the crystal to 25.48 Å³ per atom.", "Band gap (r²SCAN0): none, so it is a metal."]}, "run_times": {"this_calculation": ["The learned potential PET-MAD, first guess at the structure, which DFT may not use (10 atoms): 12 s on 4 vCPUs (AMD EPYC).", "r²SCAN single point, 6 runs (10 atoms): from 7 s (60 k-points) to 23 s (360 k-points) on 4 vCPUs, summing to 85 s.", "r²SCAN relaxation, 2 runs (10 atoms, 5 steps): 10 s (144 k-points) and 11 s (360 k-points) on 16 vCPUs (AMD EPYC).", "r²SCAN0 relaxation (10 atoms, 60 k-points, 5 steps): 5.6 min on 16 vCPUs (AMD EPYC).", "Together these used 1.7 vCPU-hours."]}}